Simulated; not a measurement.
{"what": "the O 1s and Zn 2p XPS lines at a defect", "defect": "a vacancy of In", "passivant": "H", "place": "2.3 Å into the amorphous In₃GaZn₂O₈ from interface 1, amorphous In₃GaZn₂O₈ under amorphous Al₂O₃", "stack": "amorphous Al₂O₃ on amorphous In₃GaZn₂O₈", "series": ["XPS lines: H at one In vacancy (at In3, a vacancy of In) in a stack of amorphous Al₂O₃ on amorphous In₃GaZn₂O₈, by the number of passivating atoms"], "model": "The clean cell has 270 atoms and is 11.0 × 11.0 Å in the plane. It repeats 15 Å of amorphous In₃GaZn₂O₈ and 12 Å of amorphous Al₂O₃, with no vacuum. The periodic stack has 15 Å of amorphous In₃GaZn₂O₈ and 12 Å of amorphous Al₂O₃, with two abrupt interfaces and no hydrogen. Both glasses were melted and quenched together, with walls to keep their cations from mixing, on the learned potential NEP89, and then annealed on the learned potential PET-MAD, while a restraint kept the layers from polarising along the normal. This one was chosen from 8 that r²SCAN relaxed, by their energies, gaps, built-in fields and odd coordinations. It was quenched as InGaZnO₄, and In then replaced half of the Ga, evenly in depth and on the sites with more neighbours. r²SCAN aged it by keeping whichever of 882 local disturbances lowered it, and relaxed its atoms and its period at a fixed area. The glass rearranged on that replacement, with atoms moving by up to 2.1 Å, so a site may have other neighbours than in the InGaZnO₄ stack. It is one model of many possible local structures.", "method": "XPS binding energies by ΔSCF in VASP 6.6.1, with plane waves to 420 eV and PAW potentials, in the screened hybrid HSE06, the meta-GGA r²SCAN and the GGA PBEsol, each self-consistent. A binding energy is the total energy with one core electron taken from one atom, less the ground state's, with the atoms held. The valence electrons relax about the hole. The hole is spherical and has no spin, and the other core electrons are frozen, so there are no multiplets, spin–orbit splittings, satellites or widths. The structures were relaxed beforehand in our DFT code's HSE06. The runs have the one k-point (¼, ¼, ¼). The electron leaves the cell, and the hole's periodic images are removed by this study's own solution of Komsa and Pasquarello's model, with the layers' calculated optical permittivities. That leaves a lone hole at its nearest interface, with the thick layer on each side going on for ever, and with any layer of under 8.5 Å between them as it is. No layer has free carriers. The defect has the lowest form that a search found near its site, from starts that were built by rule or proposed by learned potentials. It's named as it was built, and its bonds show what it became. Only a few of the added and near atoms have a hole. Most near ones were picked for a bond to an added atom or for the largest change of their potential in our DFT code, so they aren't typical. Each charge has the spin that a search for lower electronic states found in our DFT code, and keeps it with the hole. Of the charges that stayed at the defect, those given are up to three that HSE06 has lowest as the Fermi level crosses the upper half of the gap of amorphous In₃GaZn₂O₈, with the one at its top, and the neutral one of a bare O vacancy. None under −4 was tried, and those over +4 only for some impurities and added protons. The defect's own images are removed by that model too, with static permittivities, and its cell is lined up with the clean stack at the far atoms. The PAW files are Al_GW, Ga_d, H, In_d, O and Zn. VASP's warning from BRMIX comes once, as a charged cell's run starts from neutral atoms' densities, and is harmless there. Where mixing didn't settle, a run went on by direct minimisation, and any error from FEXCP is that first try's.", "known_errors": "Against measurements, this study's HSE06 values (r²SCAN's at metals) were off on average by 0.32 eV (28.4%) in 55 shifts of atoms at interfaces or defects (with the right sign in 50 of the 51 of 0.3 eV or more), 0.33 eV (12.1%) in 16 shifts between layers (with the right sign in 16 of the 16 of 0.3 eV or more) and 0.42 eV (42% of a typical shift of 1 eV) in 38 lines counted from another element's or from a metal's Fermi level. Our marks are 25% with nine right signs in ten for each of the first two groups, and 0.5 eV for the third. By those, the first misses. Without GeO₂'s values, whose miss led us to change Ge's PAW file, the first group was 0.29 eV (26.6%) off, and the first misses. 49 more measured values have no calculated one. A measured peak's assignment to a bonding is itself often inferred, and some were measured on another shell, as Ga's and Ge's 3d. Of the shifts in the first two groups, O's 12 were 0.50 eV (32.1%) off. As a test of the frozen core, HSE06's shifts between gas molecules were set against all-electron ΔSCF in PySCF: O 1s was, on average over 15 shifts, 0.02 eV (1%) off; Zn 2p was, on average over 2 shifts, 0.07 eV (5%) too small. In r²SCAN, a cell of twice the area moved six shifts in three clean stacks by up to 0.04 eV (4% of a shift of 1 eV), and a 4 × 4 mesh of k-points by up to 0.01. A shift between two layers includes this model's interface dipole. Its error can only be judged from the band offsets, which have the functional's own error too. Over this study's defects the size checks average 0.02, 0.03 and 0.07 eV at charges 0, ±1 and ±2 (about 9, 3 and 6% of the initial-state changes), though far-reaching forms have none. At ±3 and ±4, where few have one, the correction for the defect's images averages 0.4 eV (25%). No higher charge has one, so those are the least sure. ", "notes": ["With the defect in charge +1, the passivant has left the defect's own atoms, and bonds to O246.", "With the defect in charge −2, a neighbouring Zn has moved into the vacant site; Zn44 lies 3.5 Å from its own site in the clean stack; 14 bonds beyond the defect's own atoms have formed or broken, so the changes include a rearrangement of the stack.", "An unpaired electron splits the lines of the atoms that it lies on, and the values are of the mean.", "No value is given where the hole pulls an empty level under the filled ones, and draws electrons into it, which sudden photoemission need not do. That is so in PBEsol for O268 in charge +1 and Zn44 in charge +1."], "conventions": "A shift is positive where the binding energy is higher, and counts from a layer's mean line in the clean stack: O 1s and Zn 2p from that of the amorphous In₃GaZn₂O₈ and O 1s from that of the amorphous Al₂O₃. A mean line is that of the layer's regular inner atoms, with their mean initial state and the mean screening of up to three of them. A shift's initial-state part is that of the core's Kohn–Sham level in the ground state, and its final-state part is the rest, which comes from how the hole is screened. Where both layers have an element, each atom's shift counts from the layer in which it lies. No shift between the two layers is given, since this model's interface dipole is probably far from a real stack's. Each binding energy is calculated as a difference from the same line in a gas, and put on an absolute scale by the measured O 1s at 539.9 eV in H₂O (as given in Huang, J. Chem. Theory Comput., 20, 7990, 2024) and Zn 2p₃/₂ at 1029.1 eV in Zn (as given in J. Chem. Phys., 68, 696, 1978). A shift uses no measured value. The valence edge of amorphous In₃GaZn₂O₈ is its bulk's, at the layer's middle in the clean stack, in each functional's own bands, and a crystal's includes spin–orbit coupling. Its distance from this cell's last filled level is our DFT code's, with r²SCAN's for PBEsol. A measurement from the Fermi level is higher by that level's height over the edge. An IAO charge is an atom's charge in our DFT code's intrinsic atomic orbitals, in HSE06, without the hole. Atoms keep their numbers in the clean stack. A depth counts from the plane that divides two layers, which an interface's own atoms can lie on either side of. Interface 1 is amorphous In₃GaZn₂O₈ under amorphous Al₂O₃. Interface 2 is amorphous In₃GaZn₂O₈ over amorphous Al₂O₃. Added atoms follow the last. A change is an atom's binding energy with the defect, less its own in the clean stack. Places in Å count from the defect's centre, with z across the layers.", "mean_lines_of_the_clean_stack": [{"line": "Zn 2p", "layer": "amorphous In₃GaZn₂O₈", "inner_atoms": 12, "of_which_a_hole_counts_in_the_mean": 3, "shift_eV": "the zero", "Zn 2p₃/₂ binding energy from the valence edge of amorphous In₃GaZn₂O₈, eV": {"HSE06": 1019.12, "r²SCAN": 1019.8, "PBEsol": 1019.92}, "standard_deviation_of_their_initial_state_shifts_in_PBEsol_eV": 0.19, "slope_of_the_layer's_initial_state_shifts_along_z_in_PBEsol_eV_per_nm": 0.07, "part of the line that is screening by the other layers, in the continuum model, eV": 0.03}, {"line": "O 1s", "layer": "amorphous In₃GaZn₂O₈", "inner_atoms": 47, "of_which_a_hole_counts_in_the_mean": 3, "shift_eV": "the zero", "O 1s binding energy from the valence edge of amorphous In₃GaZn₂O₈, eV": {"HSE06": 527.79, "r²SCAN": 528.61, "PBEsol": 528.94}, "standard_deviation_of_their_initial_state_shifts_in_PBEsol_eV": 0.36, "slope_of_the_layer's_initial_state_shifts_along_z_in_PBEsol_eV_per_nm": 0.07, "part of the line that is screening by the other layers, in the continuum model, eV": 0.03}, {"line": "O 1s", "layer": "amorphous Al₂O₃", "inner_atoms": 37, "of_which_a_hole_counts_in_the_mean": 3, "shift_eV": "the zero", "standard_deviation_of_their_initial_state_shifts_in_PBEsol_eV": 0.4, "slope_of_the_layer's_initial_state_shifts_along_z_in_PBEsol_eV_per_nm": 0.36, "part of the line that is screening by the other layers, in the continuum model, eV": -0.06}], "the_same_atoms_in_the_clean_stack": [{"atom": "O246", "place": "1.8 Å into the amorphous In₃GaZn₂O₈ from interface 1", "bonds_angstrom": {"Zn47": 1.839, "Ga18": 1.839, "In40": 2.156}, "bond_angles_degrees": [96, 130, 133], "iao_charge": -0.99, "O 1s shift, eV": {"HSE06": -0.53, "r²SCAN": -0.47, "PBEsol": -0.42}, "parts_of_PBEsol's_shift_eV": {"initial_state": -0.78, "final_state": 0.36}}, {"atom": "O268", "place": "0.6 Å into the amorphous In₃GaZn₂O₈ from interface 1", "bonds_angstrom": {"Al180": 1.864, "In3": 2.025, "In12": 2.167}, "bond_angles_degrees": [96, 99, 141], "iao_charge": -0.87, "O 1s shift, eV": {"HSE06": -0.38, "r²SCAN": -0.37, "PBEsol": -0.37}, "parts_of_PBEsol's_shift_eV": {"initial_state": -0.73, "final_state": 0.36}}, {"atom": "Zn44", "place": "1.8 Å into the amorphous In₃GaZn₂O₈ from interface 1", "bonds_angstrom": {"O193": 1.898, "O138": 1.923, "O264": 2.069, "O74": 2.115}, "iao_charge": 1.52, "Zn 2p shift, eV": {"HSE06": 0.08, "r²SCAN": 0.1, "PBEsol": 0.07}, "parts_of_PBEsol's_shift_eV": {"initial_state": -0.07, "final_state": 0.14}}], "with_the_defect": [{"charge": "+1", "net_spin_moment_mu_B": 1, "hirshfeld_spins_in_dft's_HSE06": {"O138": 0.53, "O266": 0.4}, "Fermi levels at which our DFT code's HSE06 has it lowest of the charges that stayed at the defect, in eV over the valence edge of amorphous In₃GaZn₂O₈ where that layer comes nearest, in a gap of 2.26 eV": [0.78, 1.29], "place": "1.6 Å into the amorphous In₃GaZn₂O₈ from interface 1", "new_bonds_angstrom": {"In38–O224": 2.16, "Zn47–O268": 1.93, "O138–O266": 1.3, "O246–H271": 0.98}, "broken_bonds_angstrom": {"In6–O266": 3.15, "In36–O224": 3.75, "Zn44–O138": 2.55, "Zn47–O240": 3.4}, "atoms_with_a_hole": [{"atom": "O246", "which": "bonded to the added H", "place": "1.6 Å into the amorphous In₃GaZn₂O₈ from interface 1", "bonds_angstrom": {"H271": 0.976, "Ga18": 1.971, "Zn47": 2.023, "In40": 2.419}, "iao_charge": -0.83, "O 1s shift, eV": {"HSE06": 1.83, "r²SCAN": 1.85, "PBEsol": 1.66}, "parts_of_PBEsol's_shift_eV": {"initial_state": 0.79, "final_state": 0.87}, "change_eV": {"HSE06": 2.36, "r²SCAN": 2.32, "PBEsol": 2.08}, "parts_of_PBEsol's_change_eV": {"initial_state": 1.56, "final_state": 0.52}}, {"atom": "O268", "which": "2.1 Å from the defect's centre", "place": "0.6 Å into the amorphous In₃GaZn₂O₈ from interface 1", "bonds_angstrom": {"Al180": 1.867, "Zn47": 1.934, "In12": 2.109}, "bond_angles_degrees": [97, 102, 158], "iao_charge": -1.01, "O 1s shift, eV": {"HSE06": -0.67, "r²SCAN": -0.61}, "change_eV": {"HSE06": -0.29, "r²SCAN": -0.24}}, {"atom": "Zn44", "which": "5.3 Å from the defect's centre", "place": "1.6 Å into the amorphous In₃GaZn₂O₈ from interface 1", "bonds_angstrom": {"O74": 1.88, "O193": 1.919, "O264": 1.92}, "bond_angles_degrees": [105, 111, 140], "iao_charge": 1.51, "Zn 2p shift, eV": {"HSE06": 0.79, "r²SCAN": 0.73}, "change_eV": {"HSE06": 0.71, "r²SCAN": 0.64}}], "near_atoms_angstrom": {"Zn47": [0.65, -0.08, 0.92], "O246": [-0.48, -1.49, 0.0], "O103": [-0.39, 0.81, -1.84], "O268": [0.09, 1.76, 1.07], "H271": [-0.99, -1.93, 0.71], "In40": [-2.12, -0.15, -1.16], "O105": [-2.54, 0.09, 1.02], "Ga18": [-0.42, -2.74, -1.52], "In6": [0.99, -0.05, -3.05], "O266": [2.75, 1.74, -1.15], "O138": [2.45, 2.66, -0.28], "In12": [-0.89, 3.56, 0.58], "Al149": [-3.5, -1.35, 1.17], "O130": [-3.62, -1.51, -0.58], "O204": [-2.44, -2.66, 1.71], "O240": [-0.52, -2.07, 3.41], "O253": [-1.41, -4.05, -0.69], "O74": [0.22, 4.35, -0.92], "Ga8": [-2.61, -4.18, 0.66], "Zn44": [1.69, 5.07, 0.01]}, "PBEsol's initial-state changes of the near atoms' lines, with no hole, eV": {"Zn47 2p": 0.18, "O246 1s": 1.56, "O103 1s": -0.24, "O268 1s": -0.03, "In40 3d": 0.36, "O105 1s": 0.35, "Ga18 2p": 0.45, "In6 3d": 0.27, "O266 1s": 2.6, "O138 1s": 3.27, "In12 3d": -0.02, "Al149 2p": 0.39, "O130 1s": 0.36, "O204 1s": 0.46, "O240 1s": -0.5, "O253 1s": -0.09, "O74 1s": -0.24, "Ga8 2p": 0.18}}, {"charge": "0", "net_spin_moment_mu_B": 0, "Fermi levels at which our DFT code's HSE06 has it lowest of the charges that stayed at the defect, in eV over the valence edge of amorphous In₃GaZn₂O₈ where that layer comes nearest, in a gap of 2.26 eV": [1.29, 1.68], "place": "1.7 Å into the amorphous In₃GaZn₂O₈ from interface 1", "new_bonds_angstrom": {"In38–O224": 2.2, "O138–O266": 1.44, "O268–H271": 0.99}, "broken_bonds_angstrom": {"In6–O266": 2.99, "In36–O224": 3.75, "Zn47–O240": 3.03}, "atoms_with_a_hole": [{"atom": "O246", "which": "3.7 Å from the defect's centre", "place": "1.8 Å into the amorphous In₃GaZn₂O₈ from interface 1", "bonds_angstrom": {"Ga18": 1.826, "Zn47": 1.839, "In40": 2.157}, "bond_angles_degrees": [95, 119, 137], "iao_charge": -0.99, "O 1s shift, eV": {"HSE06": -0.7, "r²SCAN": -0.64, "PBEsol": -0.56}, "parts_of_PBEsol's_shift_eV": {"initial_state": -0.93, "final_state": 0.37}, "change_eV": {"HSE06": -0.17, "r²SCAN": -0.16, "PBEsol": -0.14}, "parts_of_PBEsol's_change_eV": {"initial_state": -0.15, "final_state": 0.01}}, {"atom": "O268", "which": "bonded to the added H", "place": "0.6 Å into the amorphous In₃GaZn₂O₈ from interface 1", "bonds_angstrom": {"H271": 0.987, "Al180": 1.938, "In12": 2.274}, "bond_angles_degrees": [95, 95, 118], "iao_charge": -0.85, "O 1s shift, eV": {"HSE06": 0.95, "r²SCAN": 0.98, "PBEsol": 0.86}, "parts_of_PBEsol's_shift_eV": {"initial_state": -0.13, "final_state": 0.99}, "change_eV": {"HSE06": 1.33, "r²SCAN": 1.35, "PBEsol": 1.23}, "parts_of_PBEsol's_change_eV": {"initial_state": 0.6, "final_state": 0.63}}, {"atom": "Zn44", "which": "2.9 Å from the defect's centre", "place": "1.8 Å into the amorphous In₃GaZn₂O₈ from interface 1", "bonds_angstrom": {"O74": 1.923, "O193": 1.954, "O264": 1.981, "O138": 2.197}, "iao_charge": 1.52, "Zn 2p shift, eV": {"HSE06": 0.18, "r²SCAN": 0.18, "PBEsol": 0.16}, "parts_of_PBEsol's_shift_eV": {"initial_state": -0.04, "final_state": 0.2}, "change_eV": {"HSE06": 0.1, "r²SCAN": 0.09, "PBEsol": 0.08}, "parts_of_PBEsol's_change_eV": {"initial_state": 0.03, "final_state": 0.05}}], "near_atoms_angstrom": {"H271": [-0.02, 0.06, 0.59], "O268": [-0.83, -0.18, 1.11], "O138": [1.43, 0.65, -0.04], "O266": [1.75, -0.3, -1.08], "O103": [-1.33, -1.13, -1.82], "O74": [-0.74, 2.3, -0.83], "In12": [-1.93, 1.77, 0.69], "Zn47": [-0.4, -2.48, 1.17], "Zn44": [0.95, 2.79, -0.06], "Al180": [-0.77, 0.05, 3.03], "In14": [2.66, 0.82, 1.73], "O260": [1.18, 0.1, 3.11], "In6": [0.11, -2.09, -2.82], "O259": [-1.39, 1.75, 2.77], "O226": [-0.36, -1.82, 3.08], "O246": [-1.54, -3.31, -0.01], "O264": [1.83, 2.72, 1.71], "Zn41": [-2.19, 0.07, -3.01], "O132": [-0.11, 0.47, -3.72], "In38": [2.07, 0.49, -3.12]}, "PBEsol's initial-state changes of the near atoms' lines, with no hole, eV": {"O268 1s": 0.6, "O138 1s": 1.68, "O266 1s": 0.94, "O103 1s": -0.81, "O74 1s": -0.6, "In12 3d": -0.03, "Zn47 2p": -0.11, "Zn44 2p": 0.03, "Al180 2p": 0.1, "In14 3d": 0.16, "O260 1s": 0.06, "In6 3d": -0.03, "O259 1s": 0.16, "O226 1s": -0.02, "O264 1s": 0.43, "Zn41 2p": -0.29, "O132 1s": -0.1, "In38 3d": -0.48}}, {"charge": "−2", "net_spin_moment_mu_B": 0, "Fermi levels at which our DFT code's HSE06 has it lowest of the charges that stayed at the defect, in eV over the valence edge of amorphous In₃GaZn₂O₈ where that layer comes nearest, in a gap of 2.26 eV": [1.68, 2.26], "place": "2.3 Å into the amorphous In₃GaZn₂O₈ from interface 1", "new_bonds_angstrom": {"Ga18–O193": 1.88, "Zn41–O78": 2.01, "Zn43–O104": 2.06, "Zn44–O103": 1.88, "Zn44–O268": 1.97, "Zn47–O138": 2.17, "O115–Al182": 1.92, "O134–Al171": 2.01, "O138–H271": 1.02, "Al169–O268": 1.98}, "broken_bonds_angstrom": {"In14–O115": 3.1, "Ga18–O78": 3.87, "Zn41–O81": 3.23, "Zn41–O132": 3.04, "Zn43–O85": 3.04, "Zn44–O193": 5.47, "Zn44–O264": 4.54, "Zn47–O240": 3.16, "O134–Al182": 2.37}, "atoms_with_a_hole": [{"atom": "O246", "which": "3.6 Å from the defect's centre", "place": "1.7 Å into the amorphous In₃GaZn₂O₈ from interface 1", "bonds_angstrom": {"Ga18": 1.85, "Zn47": 1.888, "In40": 2.195}, "bond_angles_degrees": [113, 118, 123], "iao_charge": -0.98, "O 1s shift, eV": {"HSE06": -0.67, "r²SCAN": -0.6, "PBEsol": -0.52}, "parts_of_PBEsol's_shift_eV": {"initial_state": -0.81, "final_state": 0.29}, "change_eV": {"HSE06": -0.14, "r²SCAN": -0.13, "PBEsol": -0.11}, "parts_of_PBEsol's_change_eV": {"initial_state": -0.03, "final_state": -0.08}}, {"atom": "O268", "which": "3.0 Å from the defect's centre", "place": "0.5 Å into the amorphous In₃GaZn₂O₈ from interface 1", "bonds_angstrom": {"Al180": 1.926, "Zn44": 1.975, "Al169": 1.979, "In12": 2.176}, "iao_charge": -1.0, "O 1s shift, eV": {"HSE06": -0.6, "r²SCAN": -0.55, "PBEsol": -0.48}, "parts_of_PBEsol's_shift_eV": {"initial_state": -1.05, "final_state": 0.57}, "change_eV": {"HSE06": -0.21, "r²SCAN": -0.18, "PBEsol": -0.1}, "parts_of_PBEsol's_change_eV": {"initial_state": -0.33, "final_state": 0.23}}, {"atom": "Zn44", "which": "1.5 Å from the defect's centre", "place": "2.3 Å into the amorphous In₃GaZn₂O₈ from interface 1", "bonds_angstrom": {"O103": 1.882, "O74": 1.929, "O268": 1.975, "O138": 2.024}, "iao_charge": 1.51, "Zn 2p shift, eV": {"HSE06": -0.53, "r²SCAN": -0.49, "PBEsol": -0.42}, "parts_of_PBEsol's_shift_eV": {"initial_state": -0.49, "final_state": 0.07}, "change_eV": {"HSE06": -0.61, "r²SCAN": -0.59, "PBEsol": -0.49}, "parts_of_PBEsol's_change_eV": {"initial_state": -0.42, "final_state": -0.07}}], "near_atoms_angstrom": {"H271": [0.64, -0.4, 0.07], "O138": [0.24, -0.2, 0.99], "Zn44": [-1.45, 0.34, 0.01], "O266": [1.08, -0.56, -1.27], "O103": [-1.98, -0.83, -1.36], "O74": [-1.42, 2.25, -0.28], "Zn47": [-0.81, -1.97, 1.66], "In14": [1.42, 1.35, 1.89], "In6": [-0.33, -1.67, -2.38], "O268": [-2.35, 0.42, 1.77], "Zn59": [2.89, -0.74, -0.28], "In38": [1.55, 0.98, -2.59], "O132": [-0.53, 0.73, -3.22], "O84": [3.15, 0.85, 0.9], "O246": [-2.04, -2.9, 0.58], "In10": [-1.17, 2.69, -2.33], "O216": [0.74, -3.08, 2.01], "In12": [-2.74, 2.5, 1.24], "O112": [3.11, -2.47, 0.45], "O241": [3.49, 0.11, -2.01]}, "PBEsol's initial-state changes of the near atoms' lines, with no hole, eV": {"O138 1s": 0.55, "Zn44 2p": -0.42, "O266 1s": -0.82, "O103 1s": -0.6, "O74 1s": -0.8, "Zn47 2p": -0.48, "In14 3d": 0.06, "In6 3d": -0.6, "O268 1s": -0.33, "Zn59 2p": -0.12, "In38 3d": -0.41, "O132 1s": -0.3, "O84 1s": 0.01, "In10 3d": -0.39, "O216 1s": -0.37, "In12 3d": -0.32, "O112 1s": 0.01, "O241 1s": -0.4}}], "agreement_of_the_functionals_on_the_changes": {"margin": 0.1, "all methods": {"on_each_atom's_sign": {"agree": 7, "disagree": 0, "too_close_to_tell": 2}, "on_each_pair's_order": {"agree": 31, "disagree": 0, "too_close_to_tell": 5}}, "r²SCAN against HSE06": {"on_each_atom's_sign": {"agree": 8, "disagree": 0, "too_close_to_tell": 1}, "on_each_pair's_order": {"agree": 31, "disagree": 0, "too_close_to_tell": 5}, "mean_difference": 0.00222, "mean_absolute_difference_as_percent_of_the_mean_size": 4.4, "mean_absolute_difference_in_changes_between_atoms_as_percent_of_their_mean_size": 4.0}, "PBEsol against HSE06": {"on_each_atom's_sign": {"agree": 5, "disagree": 0, "too_close_to_tell": 2}, "on_each_pair's_order": {"agree": 18, "disagree": 0, "too_close_to_tell": 3}, "mean_difference": -0.0157, "mean_absolute_difference_as_percent_of_the_mean_size": 14.0, "mean_absolute_difference_in_changes_between_atoms_as_percent_of_their_mean_size": 13.6}}, "median minutes for one hole on 32 CPUs, with each functional starting from the last one's orbitals": {"PBEsol": 5.8, "r²SCAN": 5.7, "HSE06": 55.0}, "run_times": ["single points of the ground state in VASP, in PBEsol, then r²SCAN, then HSE06, 4 runs (270 atoms): 4,022 to 6,496 s each on 32 vCPUs (AMD EPYC, Intel Xeon).", "single points with a core hole in VASP, in PBEsol, then r²SCAN, then HSE06, 21 runs (270 atoms): 2,311 to 9,265 s each on 32 vCPUs (AMD EPYC, Intel Xeon)."]}